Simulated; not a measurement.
{"formula": "BiO(NO3)", "space_group": "Pcca", "property": "point defect", "of": {"defect": "Nd on Bi's site"}, "method": {"name": "r²SCAN+rVV10 supercell at one k-point, searched from several starting structures in PBEsol, corrected for its size, and set against HSE06's band edges, with the 4f electrons of Nd held in the core, as many as Nd³⁺ has", "program": "VASP 6.6.1, with our DFT code for the band edges and the permittivity, and pydefect 0.10.1 for the correction", "known_error": "This sort of defect wasn't checked systematically, but donors' levels deeper than 0.1 eV were 0.4 eV from measured ones on average, and anion vacancies' 0.6 eV; any level at which the 4f shell of Nd gains or loses an electron is missing, and so is any charge that needs one; formation energies were 0.5 eV off for Schottky and Frenkel pairs, nearly all in halides, and a like calculation of neutral oxygen vacancies was 0.8 eV off."}, "notes": ["Charges from +4 to −2 were calculated, in a supercell of 96 atoms whose images lie 11.3 Å apart. There, at one mean-value k-point, away from Γ, VASP relaxed 23 defect structures with PBEsol, and then, with r²SCAN+rVV10, the best at each charge that the defect held. A relaxation stops, often at its first step in the second functional, once it is predicted to gain under 4 meV more in the first or 8 meV in the second, and that gain is counted. One that runs out of steps may have up to 50 meV left. The size correction (after Kumagai and Oba) uses a static permittivity of 11 to 44 by axis.", "An electron that might trap itself beside it wasn't sought. Only the nearest neighbours are listed, so longer bonds may be left out.", "The remaining notes are on the crystal's structure and ground state.", "Without spin–orbit coupling, a wide gap in r²SCAN+rVV10 of an oxide of Bi is typically within about 10% of the measured edge of absorption.", "With spin–orbit coupling a gap in r²SCAN+rVV10 is usually too narrow, so it needn't be nearer the real one than the gap without."], "caution": "Some of these results are doubtful; see the notes after them.", "structure": {"cell": {"a": 5.63, "b": 9.223, "c": 5.646}, "sites": [["Bi", "4c", 0, 0.1321, 0.25], ["N", "4c", 0, 0.6366, 0.25], ["O", "4c", 0, 0.5067, 0.25], ["O", "4d", 0.25, 0, 0.0141], ["O", "8f", 0.1351, 0.2896, 0.8878]], "relaxed_in": "r²SCAN+rVV10", "starting_structure": "a guess, made by putting other elements into another crystal's structure, and relaxing or resizing it with learned potentials"}, "values": {"stable_charges": null, "transition_levels": null, "formation_energy_with_fermi_level_at_valence_band_top_eV": null, "formation_energy_with_fermi_level_in_mid_gap_eV": null}, "ground_state": {"method": "r²SCAN+rVV10", "program": "our DFT code", "energy_above_hull_meV_per_atom": 0, "magnetic_order": "none"}, "notes_on_the_results": {"notes": ["The band edges are HSE06's, by our DFT code, 4.1 eV apart. Aligned by the mean electrostatic potential, HSE06's valence-band top lies 0.66 eV below r²SCAN+rVV10's, and its conduction-band bottom 0.40 eV above r²SCAN+rVV10's, whose gap is 3.03 eV with the supercell's settings. These values leave out spin–orbit coupling, which narrows the ground state's gap by 0.60 eV. Unless it is said below, a deep level stays put while those edges move, so its depth changes by that edge's shift.", "The defect's levels aren't settled, since at a charge of +4, +1 and −1 a run didn't finish or didn't settle.", "The study goes on without counting those runs of the defect, so none of the numbers below is settled. That leaves no calculated state at a charge of +4 and −1, though one there may be stable. It may lie far lower, so any formation energy below may be far too high, and any charge beyond those that were calculated is a guess. As the Fermi level rises through the gap, the defect's charge goes from +1 to 0. (+1/0) lies 0.82 eV above the valence-band top and 3.27 eV below the conduction-band bottom: its hole traps itself on and around one O (one with 1 N neighbour). That comes from the closed shell's own orbital, counted from the band edge, which avoids the self-interaction that spreads such a carrier. This level moves with that edge, so HSE06's shift is no part of its depth. This study doesn't try the perfect crystal, which may trap a hole as deeply by itself.", "At a charge of 0, it has 8 O at 2.40 to 2.50 Å, where Bi had 8 O at 2.29 to 2.63 Å. At a charge of +1 the defect has the trapped hole. 53% of its orbital is on one O, with 43% in all on two more O nearby. The first O's bond to N, of 1.21 Å, lengthens by 0.04 Å.", "Formation energy, not settled: −0.17 eV with the Fermi level in mid-gap (−0.99 eV at the valence-band top and −0.17 eV at the conduction-band bottom), with chemical potentials, counted from the elements at 0 K, of −9.50 eV for Nd and −3.24 eV for Bi, in equilibrium with N₂ gas at 1000 K and 1 bar, solid Bi₅O₇(NO₃) from the Materials Project and solid Nd(NO₃)₃ (structure by analogy). By these energies the crystal can't form from N₂ and O₂ at 1000 K and 1 bar (−1.03 eV for N and −1.10 eV for O), so the growth that needs the least of those gases is taken, whether or not it is the best. Where the energy is below zero, the defect would form until it had moved the Fermi level.", "At a charge of +1 the defect can capture an electron from the conduction-band bottom, which frees 3.27 eV. Its luminescence isn't settled, since its levels aren't, so these numbers are only for information. The atoms then move, by 3.7 amu^½ Å in mass-weighted distance, and give 0.95 eV to phonons, so the emission peaks at 2.32 eV. Of that relaxation, 0.37 eV is the correction for the cell's size, mostly for the ions' polarisation beyond it. The motion and its forces are only those within the cell. By the forces that set off that motion, the phonons' mean energy is 96 meV, and so the Huang–Rhys factor is 9.8. That makes the band 0.71 eV wide at half its height in the cold, and 0.73 eV at 300 K. The two states' parabolas cross 1.4 eV up, which is the classical barrier to capture without light. Any error in HSE06's gap passes into these energies.", "At a charge of +4, +1 and −1 at least one starting structure didn't settle, or rearranged the whole cell, and is left out. The 4f electrons of Nd are held in the core, so any band edge, level or trapping that they would bring is left out.", "These further numbers aren't settled. A state at a charge of +3 isn't counted, since this method can't put a further, loosely held hole on the same footing as the trapped first one. If it is counted, then by r²SCAN+rVV10's own states, at +3, +2 and 0, without the trapped one, (+3/0) lies 0.50 eV above the valence-band top."]}, "run_times": {"this_property": ["Our DFT code, r²SCAN single point (24 atoms, 36 k-points): 14 s on 4 vCPUs (AMD EPYC).", "Our DFT code, r²SCAN single point (24 atoms, 150 k-points): 9 s on 16 vCPUs (AMD EPYC).", "Our DFT code, r²SCAN single point with band energies, 3 runs (24 atoms, 36 k-points): from 8 s (bands at 50 k-points) to 10 s (bands at 44 k-points) on 16 vCPUs (AMD EPYC), summing to 28 s.", "Our DFT code, HSE06 single point with band energies, 2 runs (24 atoms, 18 k-points): 50 s (bands at 1 k-point) and 61 s (bands at 3 k-points) on 16 vCPUs (Intel Xeon).", "Our DFT code, r²SCAN single point with band energies (24 atoms, 64 k-points, bands at 4 k-points): 25 s on 4 vCPUs (Intel Xeon).", "Our DFT code, r²SCAN DFPT Γ-point phonons, permittivity and Born charges with their ground state (24 atoms, 36 k-points, further k-points of its own for the field's response): 1.8 min on 16 vCPUs (Intel Xeon).", "Our DFT code, r²SCAN DFPT Γ-point phonons with their ground state (24 atoms, 120 k-points): 2.4 min on 16 vCPUs (Intel Xeon).", "pydefect, finite-size charge corrections, 24 runs: 2 to 5 s each on 4 vCPUs, summing to 64 s.", "Its runs, timed or not, include those on the perfect crystal, and any on an element, but not those behind its hull of competing phases."]}}